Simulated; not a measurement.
{"formula": "AuGa2", "space_group": "Fm-3m", "property": "phonon-limited electrical resistivity", "method": {"name": "Harmonic phonons and their coupling to the electrons by linear response in r²SCAN, without spin–orbit coupling, and then the Boltzmann equation, whose result our own script scales to the converged plasma energy", "program": "dft", "known_error": "In our tests it gave 0.35 to 1.6 times the measured resistivities of 37 compounds, and typically 0.85 times."}, "notes": ["The mesh of phonons stands for a supercell 13 Å wide. The electrons' smearing of 0.4 eV, with which the phonons were calculated, can hide a weak charge-density wave. For the sums over the Fermi surface, the phonons and their coupling were interpolated onto a much denser mesh.", "The wire is a square one along an edge of the cubic cell, whose walls scatter every electron diffusely. Wires in other directions may differ: in our two tests on cubic metals, they gave up to 7% more in NiAl, and about twice as much in ReO₃.", "Spin–orbit coupling is left out, which may matter with Au.", "In our tests on 20 superconductors, λ in r²SCAN was typically 1.5 times the value inferred from experiment."], "caution": "Some of these results are doubtful; see the notes after them.", "structure": {"cell": {"a": 6.099}, "sites": [["Au", "4a", 0, 0, 0], ["Ga", "8c", 0.25, 0.25, 0.25]], "relaxed_in": "r²SCAN", "starting_structure": "a measured one from the Crystallography Open Database"}, "values": {"resistivity_300K_microohm_cm": 10, "resistivity_rise_300K_percent_per_K": 0.35, "resistivity_77K_microohm_cm": 2.1, "resistivity_of_8nm_wire_along_best_of_three_axes_300K_microohm_cm": 21, "current_weighted_mean_free_path_300K_nm": 11, "drude_lifetime_300K_fs": 7.9, "electronic_thermal_conductivity_by_wiedemann_franz_300K_W_per_m_K": 71, "plasma_energy_eV": 7.7, "root_mean_square_fermi_speed_1e6_m_per_s": 1.22, "states_of_both_spins_at_fermi_level_per_eV_per_atom": 0.29, "electron_phonon_coupling_lambda": 0.57, "transport_electron_phonon_coupling": 0.53, "phonon_energy_below_which_half_of_the_transport_coupling_lies_meV": 9.6, "phonon_energy_below_which_half_of_the_resistivity_at_77K_lies_meV": 6.8}, "measured": ["The measured resistivity is 12.9 μΩ cm, at 293 K (quoted by Hsu et al., Office of Naval Research Technical Report No. 11, 1988).", "A measured resistivity includes scattering by defects, and in a magnet by spins.", "Measured: electron–phonon coupling constant 0.442 (fluorite, single crystal, by McMillan's formula, from measured Tc, assuming mu* = 0.1).", "Measured: resistivity 13 μΩ cm (295 K, quoted from Jan et al.)."], "ground_state": {"method": "r²SCAN", "program": "dft", "energy_above_hull_meV_per_atom": 0, "magnetic_order": "none"}, "notes_on_the_results": {"notes": ["In μΩ cm, the resistivity is 1207 times the transport coupling, λ_tr, over the square of the plasma energy in eV, times 0.98 for how fully 300 K excites the phonons, and times 0.99 for the rest: the current favours the states that scatter least, and the bands change within kT of the Fermi level. The rise with temperature and the value at 77 K are by Ziman's formula, which at 77 K lay 10 to 80% above the full Boltzmann equation in our tests.", "The mean free path isn't scaled to the converged plasma energy, and its convergence with the mesh for the Fermi surface wasn't checked. With an eighth of the points on the mesh for the Fermi surface, the resistivity comes out 4% lower, and the wire's differs by 3%. The full mesh's density of states is within 3% of the converged one. The phonons' own mesh wasn't refined. The phonons were calculated directly at none of the wavevectors that would double the primitive cell, so an instability there could be missed."]}, "run_times": {"this_property": ["r²SCAN single point (3 atoms, 6×6×6 k-mesh): 4 s on 4 vCPUs (AMD EPYC).", "r²SCAN relaxation, 2 runs (3 atoms, 4 steps): 7 s (9×9×9 k-mesh) and 14 s (16×16×16 k-mesh) on 4 vCPUs (AMD EPYC).", "r²SCAN DFPT electron–phonon coupling with its ground state, Boltzmann resistivity and Eliashberg equations (3 atoms, 9×9×9 k-mesh, 3×3×3 q-mesh, 22×22×22 fine k- and q-mesh): 9.2 min on 16 vCPUs (AMD EPYC).", "Together these used 2.5 vCPU-hours."]}}